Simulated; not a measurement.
{"formula": "Rb2Ra2O3", "space_group": "C2/m", "property": "electric field gradients and quadrupole couplings", "method": {"name": "r²SCAN+rVV10", "program": "dft", "known_error": "In our tests on 74 crystals, 83 quadrupole couplings of various elements lay typically 10% from the measured ones, and within 25% four times in five, though small ones can be far off."}, "notes": ["The gradients are for atoms at rest. Vzz is the tensor's principal value of largest size. A coupling is the size of eQVzz/h, for the isotope's tabulated quadrupole moment Q (Stone, IAEA, INDC(NDS)-0833, 2021). A site's number counts its element's sites in the structure's order.", "We haven't compared a gradient at Ra with measurement, so the known error doesn't cover it.", "The values leave out spin–orbit coupling.", "The remaining notes are on the crystal's structure and ground state.", "Nearly all the compounds of Ra from which the hull is built are copies of like elements' compounds, so a missing competing phase is likelier than usual."], "caution": "The crystal's structure or ground state is in some doubt; see the notes after the results.", "structure": {"cell": {"a": 13.495, "b": 4.025, "c": 6.976, "beta": 102.81}, "sites": [["Rb", "4i", 0.1483, 0, 0.3657], ["Ra", "4i", 0.3758, 0, 0.1053], ["O", "2a", 0, 0, 0], ["O", "4i", 0.2432, 0, 0.7813]], "relaxed_in": "r²SCAN+rVV10", "starting_structure": "a guess, made by putting other elements into another crystal's structure, with its cell estimated from like compounds, by learned potentials and a fit to DFT's volumes"}, "values": {"sites": {"Rb": {"Vzz_1e21_V_per_m2": -9.35, "asymmetry": 0.16, "Vzz_axis": "towards a neighbouring O", "isotope": "87Rb", "quadrupole_coupling_size_MHz": 30.2, "highest_NQR_line_MHz": 15.2}, "Ra": {"Vzz_1e21_V_per_m2": 60.5, "asymmetry": 0.11}, "O1": {"Vzz_1e21_V_per_m2": 2.3, "asymmetry": 0.16, "isotope": "17O", "quadrupole_coupling_size_MHz": 1.42, "highest_NQR_line_MHz": 0.424}, "O2": {"Vzz_1e21_V_per_m2": 1.16, "asymmetry": 0.45, "isotope": "17O", "quadrupole_coupling_size_MHz": 0.716, "highest_NQR_line_MHz": 0.207}}}, "ground_state": {"method": "r²SCAN+rVV10", "program": "dft", "energy_above_hull_meV_per_atom": 34, "magnetic_order": "none"}, "notes_on_the_results": {"notes": ["The remaining notes are on the crystal's structure and ground state.", "At its size, the gap in r²SCAN+rVV10 is typically 20 to 40% too narrow, by our tests, and can be under half the real one."]}, "run_times": {"this_property": ["r²SCAN+rVV10 single point with electric field gradients (7 atoms, 225 k-points): 31 s on 4 vCPUs (Intel Xeon)."]}}